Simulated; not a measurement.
{"material": "amorphous Al₉₄Mg₆ oxynitride with 50% N", "nominal_atomic_percent": {"Al": 43.2, "Mg": 2.76, "N": 27.02, "O": 27.02}, "how_its_cells_were_made": "The learned potential PET-MAD-S 1.6 cooled 6 melts of about 99 atoms (starting temperature 3300 to 3900 K) at 73 to 250 K/ps, with its pressure corrected to DFT's, to 45% of their starting temperature, and then to 300 K in a few ps. VASP, in r²SCAN+rVV10 without spin, then relaxed each glass's atoms and volume at 0 K. Springs kept the hot anions from pairing. So fast a quench leaves more disorder than a real glass has, and the composition may really crystallise or unmix.", "cells": 6, "density": {"method": "The volume that VASP's r²SCAN+rVV10 gave after the learned potential's quench.", "known_error": "It was 4% from the measured density (root mean square) in 45 oxide glasses and dense films.", "g_per_cm3": 3.02}, "thermal_conductivity": {"method": "Calculated by the harmonic theory of Allen and Feldman, in r²SCAN+rVV10 without spin, by our plane-wave PAW DFT code. That relaxed each cell's atoms again at its volume, to 0.003 eV/Å, and found its force constants by perturbation theory, at 500 eV and Γ. They were interpolated to 4×4×4 wavevectors, with the long-ranged forces of the Born charges. A mode's diffusivity sums its couplings to the others by the heat flux, and we gave that sum's delta function a Gaussian's standard deviation of 1.6 to 1.7 meV, which is four spacings of the lower half of the modes. The modes have Bose–Einstein statistics, and the structure is frozen at every temperature. Anharmonicity, the long free paths of sound waves, any electrons' heat and a film's interfaces are left out.", "known_error": "It usually reads low, and it failed its check on films. For about 55 bulk oxide glasses at room temperature, it gave a median 0.8 of the measured value, and 0.65 to 1.1 for eight in ten. About a quarter of those were measured as diffusivities, which we multiplied by our own heat capacities. For 19 oxide and nitride films the median was 0.8 too, but that range was 0.5 to 1.6, and it predicted the changes between one laboratory's films no better than assuming none. In–Zn and In–Ga–Zn oxides read 0.45 to 0.75, and no oxide of Hf or Zr could be checked. Other temperatures are nearly unchecked, and the cold values can be much lower still, as Si₃N₄'s was at 100 K.", "numerical_tests": "In tests on three to fourteen oxide cells each, other k-points, a higher cutoff or HSE06 moved the value at 300 K by under 2%. Twice the atoms moved Al₂O₃'s by 2%, and SiO₂'s by −1 ± 8%. VASP's force constants, with our own sum, agreed within 3% in two cells.", "cautions": ["Some of these results are doubtful; see the notes after them."], "at_300_k_w_per_m_k": 1.51, "its_standard_error_over_the_cells": 0.02, "by_cell_at_300_k_w_per_m_k": {"1": 1.46, "2": 1.54, "3": 1.45, "4": 1.49, "5": 1.54, "6": 1.56}, "thermal_diffusivity_at_300_k_mm2_per_s": 0.645, "by_temperature_w_per_m_k": {"100 K": 0.565, "150 K": 0.912, "200 K": 1.17, "250 K": 1.37, "300 K": 1.51, "400 K": 1.69, "500 K": 1.79, "600 K": 1.85}, "notes_on_the_results": {"cautions": ["In every cell, halving or doubling the Gaussian changes the value at 100 K by 13 to 18%."]}}, "minimum_thermal_conductivity": {"method": "Cahill and Pohl's formula, for comparison, with the speeds of sound from Voigt's averages of VASP's r²SCAN+rVV10 elastic constants. For those a learned potential proposed how the ions follow a strain.", "known_error": "For about 75 oxides and nitrides, the value at 300 K was a median 1.0 times the measured one, and 0.7 to 1.6 for eight in ten. Such cells' Young's moduli average about a fifth under the measured ones, so the speeds are probably a tenth low.", "longitudinal_and_transverse_speeds_km_per_s": [9.09, 5.12], "at_300_k_w_per_m_k": 1.5, "at_high_temperature_w_per_m_k": 2.1}, "thermodynamics": {"method": "Our harmonic sums over the same r²SCAN+rVV10 modes of our DFT code, at constant volume.", "known_error": "They weren't checked against measurements. They leave out anharmonicity, expansion, the glass transition and the configurational entropy.", "heat_capacity_j_per_g_k": {"100 K": 0.201, "150 K": 0.375, "200 K": 0.534, "250 K": 0.667, "300 K": 0.774, "400 K": 0.921, "500 K": 1.01, "600 K": 1.07}, "vibrational_entropy_at_300_k_j_per_k_and_mole_of_atoms": 12.3, "zero_point_energy_mev_per_atom": 92.7}, "vibrations": {"method": "Our sums over the same harmonic r²SCAN+rVV10 modes and Allen–Feldman diffusivities of our DFT code, with the cells pooled. A participation ratio is 1 where all atoms share a mode's energy equally.", "known_error": "They weren't checked against measurements. In four cells of various glasses, VASP's wavenumbers agreed within about 5 cm⁻¹ (root mean square). So small a cell describes the lowest band poorly, and overstates a localised mode's participation ratio.", "columns": ["per cent of the modes", "their mean diffusivity in mm²/s", "per cent of the conductivity at 300 K", "their mean participation ratio at Γ", "per cent of the infrared intensity at Γ, by the Born charges of every cell"], "by_wavenumber_per_cm": {"0 to 50": [0.1, 5.082, 1.0, null, 0.0], "50 to 100": [1.0, 2.536, 6.2, 0.21, 0.0], "100 to 150": [3.7, 1.035, 9.2, 0.39, 0.6], "150 to 200": [5.8, 0.813, 10.9, 0.46, 1.0], "200 to 250": [7.1, 0.786, 12.3, 0.48, 1.3], "250 to 300": [7.5, 0.774, 12.4, 0.48, 1.7], "300 to 350": [7.4, 0.758, 11.3, 0.47, 2.2], "350 to 400": [6.7, 0.71, 8.9, 0.49, 2.4], "400 to 450": [5.8, 0.638, 6.5, 0.47, 3.3], "450 to 500": [6.0, 0.554, 5.3, 0.45, 4.2], "500 to 550": [6.2, 0.46, 4.3, 0.43, 5.9], "550 to 600": [6.5, 0.36, 3.2, 0.4, 8.2], "600 to 650": [6.5, 0.272, 2.2, 0.36, 17.4], "650 to 700": [6.2, 0.246, 1.7, 0.31, 14.9], "700 to 750": [6.1, 0.247, 1.5, 0.29, 15.2], "750 to 800": [5.8, 0.249, 1.3, 0.28, 9.3], "800 to 850": [4.3, 0.271, 0.9, 0.25, 5.3], "850 to 900": [3.2, 0.279, 0.6, 0.21, 3.0], "900 to 950": [2.1, 0.232, 0.3, 0.1, 2.0], "950 to 1000": [1.5, 0.147, 0.1, 0.05, 1.6], "1000 to 1050": [0.4, 0.066, 0.0, 0.02, 0.5]}}, "dielectric_response": {"method": "Perturbation theory in r²SCAN+rVV10 by our DFT code, on a shifted 2×2×2 mesh, with the ions' part from the harmonic modes at Γ. One soft mode can dominate that part in a cell, so these are medians over every cell.", "known_error": "These weren't themselves checked against measurements. In 356 oxide cells both constants were a median 2% above those of a method in VASP, whose static constant erred by about 25% against measured oxides. That one was 1.6 to 1.8 times too high for five of nine films with much La or Zr, and only 0.4 to 0.6 of the four highest measured constants, those of Nb₂O₅, SrTa₂O₆, LaLuO₃ and a bismuth borate.", "electronic_dielectric_constant": 3.53, "static_dielectric_constant": 8.54, "mean_born_charges_e": {"Al": 2.6, "Mg": 1.99, "N": -2.33, "O": -2.03}}, "notes_on_the_results": {"remarks": ["1 of the 6 melts showed Bragg peaks at first, and ended amorphous only when cooled again, faster."]}, "run_times": ["r²SCAN+rVV10 relaxation, perturbation theory with a field and Allen–Feldman sums in our DFT code, 6 runs (96 to 100 atoms): 295 to 356 s each on 16 vCPUs (AMD EPYC)."]}